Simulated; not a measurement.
{"formula": "FrHS3", "space_group": "P2_1", "property": "spin–orbit splittings at the band edges", "method": {"name": "r²SCAN with spin–orbit coupling", "program": "dft", "known_error": "In our tests on 11 semiconductors with no atom heavier than tellurium, r²SCAN's split-off energies were typically 5% under the measured ones (in Carrier and Wei, arXiv:cond-mat/0403409), while its gaps are usually too narrow, and its spin splittings have had only one test against measurement (Sakano et al., arXiv:1205.3005)."}, "notes": ["The bands, and so the gap, were made self-consistent with spin–orbit coupling, with no atom moved.", "Coordinates of k are in the reciprocal axes of the conventional cell.", "The remaining notes are on the crystal's structure and ground state.", "Nearly all the compounds of Fr from which the hull is built are copies of like elements' compounds, so a missing competing phase is likelier than usual.", "The gap in r²SCAN+rVV10 is typically 20 to 30% too narrow, by our tests."], "caution": "The crystal's structure or ground state is in some doubt; see the notes after the results.", "values": {"r²SCAN_gap_without_the_coupling_eV": 2.01, "r²SCAN_gap_with_the_coupling_eV": 2.0, "valence_top_at": "near k = (0, 0, 0.43)", "conduction_bottom_at": "near k = (0.48, 0, 0.01)", "valence_spin_splitting_meV": 7, "valence_spin_splitting_coefficient_α_eV_Å": 0.08, "conduction_spin_splitting_meV": 9, "conduction_spin_splitting_coefficient_α_eV_Å": 0.16}, "structure": {"cell": {"a": 4.805, "b": 8.373, "c": 7.733, "beta": 116.18}, "sites": [["Fr", "2a", 0.1489, 0, 0.2046], ["H", "2a", 0.3701, 0.4822, 0.2365], ["S", "2a", 0.0073, 0.8782, 0.623], ["S", "2a", 0.2097, 0.5708, 0.3183], ["S", "2a", 0.3982, 0.8153, 0.8648]], "relaxed_in": "r²SCAN+rVV10", "starting_structure": "a guess, made by putting other elements into another crystal's structure, with its cell estimated from like compounds, by learned potentials and a fit to DFT's volumes"}, "ground_state": {"method": "r²SCAN+rVV10", "program": "dft", "energy_above_hull_meV_per_atom": 34, "magnetic_order": "none"}, "notes_on_the_results": {"notes": ["Without the coupling, neither edge is a threefold level that lies clear of the other bands, so no split-off energy is given.", "Spins at the valence edge: the band's two branches lie 7.0 meV apart. The edge lies 0.066 Å⁻¹ from the zone-boundary point k = (0, 0, 0.5), where time reversal makes them meet, and 1.9 meV higher than the band there. Near that point they part by 2αk, with a linear coefficient α of 0.08 eV Å roughly along [2 0 1] and under 0.05 across it. The spins point towards the point or away from it, in a radial pattern, one way where k lies along [0 1 0] and the other way where it lies across that. Their component along any one axis makes up at most 87% of their squared length, with each direction of k weighted by its splitting squared. Rashba's pattern makes up 14% of the spins' squared length, with the same weights.", "Spins at the conduction edge: the band's two branches lie 8.7 meV apart. The edge lies 0.027 Å⁻¹ from the zone-boundary point k = (0.5, 0, 0), where time reversal makes them meet, and 2.1 meV lower than the band there. Near that point they part by 2αk, with a linear coefficient α of 0.16 eV Å along [1 0 0], 0.06 along [2 0 3], and next to nothing at right angles to both. The spins mix Rashba's pattern with a radial one. Their component along any one axis makes up at most 85% of their squared length, with each direction of k weighted by its splitting squared. Rashba's pattern makes up 80% of the spins' squared length, with the same weights.", "The remaining notes are on the crystal's structure and ground state.", "The crystal's relaxation moved far from the starting structure."]}, "run_times": {"this_property": ["r²SCAN single point, 2 runs (10 atoms): 14 s (36 k-points) and 43 s (144 k-points) on 4 vCPUs (Intel Xeon).", "r²SCAN single point with band energies (10 atoms, 36 k-points, bands at 102 k-points): 19 s on 16 vCPUs (Intel Xeon).", "r²SCAN single point with band energies (10 atoms, 36 k-points, bands at 38 k-points): 40 s on 4 vCPUs (Intel Xeon).", "r²SCAN+SOC single point with band energies (10 atoms, 36 k-points, with a search for the band edges over many further k-points): 2.2 min on 16 vCPUs (AMD EPYC).", "Together these used 47 vCPU-minutes."]}}